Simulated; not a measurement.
{"formula": "Sc5ZrRu4", "space_group": "P4/mmm", "property": "orbital make-up of the electronic states", "method": {"name": "r²SCAN, with Löwdin's projections of the states", "program": "our DFT code", "known_error": "In our tests on 61 crystals, our DFT code and VASP agreed within 0.05 eV on a centre and 1 point on a share nine times in ten, but another choice of orbitals often changes a share by 10 to 60% of itself, and typically moves a centre by 0.1 eV, or by 0.3 for an early metal's d and 0.7 for a metal's p."}, "notes": ["Our DFT code projects the states on free atoms' orbitals, made orthogonal by Löwdin's method, and our own script averages over energy, so counts and shares are approximate.", "A shell's centre is the mean energy of the middle 80% of its filled states, over all its element's atoms, and its marks are the means around their 10% and 90% points. Its count includes its share of the bonds, so a formally empty shell has one too.", "Energies are from the Fermi level, and states are counted down to −12 eV, or −17 for Sc 3d and Zr 4d. A shell may have gaps between its marks, so its centre is a mean and needn't be a level. Weight in a distant band can pull a mark far out, and the centre too.", "Densities of states are of both spins, and are converged to about 5%, except beside narrow peaks and in dips. Those at the Fermi level are averaged over about 0.1 eV, so beside a steep edge they take in its tail.", "The rest of the states lies in shells that aren't named, such as most elements' outer s, or in no orbital, as between the atoms. Most metals' empty p shells aren't projected on, so their neighbours' counts and shares take in part of that weight.", "The d shell of Sc is wide enough to take in part of the neighbours' states, so its weight in the filled states and at the Fermi level can be too high."], "caution": "The crystal's structure or ground state is in some doubt; see the notes after the results.", "values": {"filled_shells": {"Sc 3d": {"electrons_per_atom": 1.8, "centre_eV": -1.76, "lower_mark_eV": -3.1, "upper_mark_eV": -0.4}, "Zr 4d": {"electrons_per_atom": 3.1, "centre_eV": -1.0, "lower_mark_eV": -2.4, "upper_mark_eV": -0.2}, "Ru 4d": {"electrons_per_atom": 7.6, "centre_eV": -1.76, "lower_mark_eV": -3.0, "upper_mark_eV": -0.6}}, "states_at_the_fermi_level_per_eV_per_atom": 0.68, "mean_states_per_eV_per_atom_in_ranges_from_the_fermi_level": {"−1.5 to 0 eV": 1.36, "−0.3 to 0 eV": 0.96, "0 to 0.3 eV": 0.65, "0 to 1.5 eV": 0.51}, "shares_at_the_fermi_level_percent": {"Sc 3d": 33, "Ru 4d": 23, "Zr 4d": 23, "the rest": 21}, "states_at_the_fermi_level_per_eV_per_atom_of_its_element": {"Sc 3d": 0.46, "Zr 4d": 1.55, "Ru 4d": 0.39}}, "structure": {"cell": {"a": 3.205, "c": 17.447}, "sites": [["Sc", "1a", 0, 0, 0], ["Sc", "2g", 0, 0, 0.1815], ["Sc", "2g", 0, 0, 0.3605], ["Zr", "1d", 0.5, 0.5, 0.5], ["Ru", "2h", 0.5, 0.5, 0.092], ["Ru", "2h", 0.5, 0.5, 0.2774]], "relaxed_in": "r²SCAN", "starting_structure": "a calculated one from the Alexandria database"}, "ground_state": {"method": "r²SCAN", "program": "our DFT code", "energy_above_hull_meV_per_atom": 117, "magnetic_order": "ferromagnetic", "kind_of_order_is_decided_in_this_method": false}, "notes_on_the_results": {"notes": ["Within 1.5 eV of the Fermi level the density of states, per eV and atom and averaged over about 0.1 eV, is highest (1.91) at −0.95 eV. Within 1.5 eV of the Fermi level it is lowest (0.34) at +1.05 eV.", "The remaining notes are on the crystal's structure and ground state.", "The magnetic order is undecided, since the lowest states are too close to rank with confidence. DFT often gives a metal weak moments that the real one lacks, so this one's may not be real."]}, "run_times": {"this_property": ["Our DFT code, r²SCAN single point with density of states (10 atoms, 363 k-points, 1,600-point k-mesh for the density of states, spin-polarised): 63 s on 16 vCPUs (Intel Xeon)."]}}